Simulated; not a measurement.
{"formula": "MnAuZn2", "space_group": "Fm-3m", "property": "optical response and colour of a metal", "method": {"name": "r²SCAN", "program": "dft", "known_error": "In our tests on 21 metals, its reflectance near 633 nm missed the measured one by 4 percentage points in the median, but by 19 to 28 in copper, TiN and AuAl₂, and in an earlier test by 38 in VN."}, "notes": ["The spectrum is that of independent particles, without local fields or spin–orbit coupling. The free electrons' damping isn't calculated, but taken as 0.1 eV. The transitions between bands are smeared by 0.1 eV, and their lifetimes, which would smooth peaks and dips, are left out.", "A reflectance is a flat surface's at normal incidence, and the colour is that of its mirror reflection in daylight. They and ε are means over polarisations. The film is free-standing and has that mean ε, and the sunlight is AM1.5G. The sphere is far smaller than the wavelength, and a value for a range is a mean over photon energy. The dip is the lowest clear local minimum from 390 to 750 nm, and its place is only rough.", "r²SCAN puts the filled d bands of Au too high, so any transitions from them begin too low, in a true metal by some tenths of an eV. These are the figures of the magnetic order that is given, and can change much with that order. The plasma energy and colour can be far off if the moments are false.", "The lowest plasmon is taken as the first energy at which ε₁ rises through zero with an ε₂ under 2, or under 5 if that zero is sharp. The strongest peak of energy loss can lie far higher. Over 8 eV ε₁ often grazes zero, so the plasmon can be many eV wide, and another zero could have counted. Its energy hasn't been tested against measurement.", "The remaining notes are on the crystal's structure and ground state.", "r²SCAN can give a metal moments that are too large, or that the real one lacks, and can choose the wrong order."], "structure": {"cell": {"a": 6.2}, "sites": [["Mn", "4a", 0, 0, 0], ["Au", "4b", 0.5, 0.5, 0.5], ["Zn", "8c", 0.25, 0.25, 0.25]], "relaxed_in": "r²SCAN", "starting_structure": "a calculated one from the Open Quantum Materials Database"}, "values": {"unscreened_plasma_energy_of_free_electrons_eV": 7.19, "lowest_plasmon_eV": 12.72, "interband_onset_eV": null, "reflectance_percent": {"450 nm": 37, "550 nm": 39, "633 nm": 65, "650 nm": 67}, "permittivity_at_633_nm": {"ε1": -8.4, "ε2": 9.1}, "dip_in_reflectance": {"wavelength_nm": 440, "reflectance_percent": 37}, "interband_ε2": {"0.5 eV": 30, "0.75 eV": 12, "1 eV": 8.1, "1.25 eV": 7.4, "1.5 eV": 10, "2 eV": 7.7, "3 eV": 12, "5 eV": 7.0}, "plasmonic_quality_−ε1/ε2_at_633_nm": 0.92, "colour_CIELAB": {"L*": 73, "a*": 15, "b*": 9, "C*": 18}, "sunlight_absorbed_by_an_opaque_piece_percent": 35, "daylight_through_a_10_nm_film_percent": 46, "absorption_of_a_small_sphere_in_water_um2_per_um3": {"400 to 700 nm": 22, "700 to 1350 nm": 6.1}, "mean_interband_ε2_from_800_to_2500_nm": 11}, "ground_state": {"method": "r²SCAN", "program": "dft", "energy_above_hull_meV_per_atom": 36, "magnetic_order": "ferromagnetic"}, "notes_on_the_results": {"notes": ["The mean ε₁ first rises through zero at 2.29 eV, but with an ε₂ of 7.8 that is too damped to count as a plasmon. The lowest zero that is sharp, or has little loss, is the plasmon at 12.72 eV.", "Up to 8 eV, the mean ε₂ of the transitions between bands has local peaks of 15 at 1.7 eV and 15 at 3.4 eV. It is already over 1 at 0.3 eV, the lowest energy that is looked at, so no onset is given. A clear window, in which it stays under 1 just above the plasmon, is looked for only where the plasmon lies under 5 eV.", "Between 0.5 and 5 eV, a small sphere of it in water absorbs with its most prominent peak at 2.16 eV, where its cross-section for each volume is 33 μm² per μm³ and ε is −2.9 + 6.9i. By 5 eV that cross-section has risen further, to 76. The sphere's plasmon needs ε₁ near −3.5 and a small ε₂."]}, "run_times": {"this_property": ["r²SCAN single point with independent-particle optics (4 atoms, 15×15×15 k-mesh, 56 bands, k·p interpolation between the k-points, spin-polarised): 57 s on 4 vCPUs (AMD EPYC)."]}}